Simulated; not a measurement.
{"material": "amorphous Hf₅₄Sr₄₆ oxide", "nominal_atomic_percent": {"Hf": 21.26, "O": 60.63, "Sr": 18.11}, "how_its_cells_were_made": "The learned potential PET-MAD-S 1.6 cooled 6 melts of about 99 atoms (starting temperature 4300 to 4500 K) at 94 to 99 K/ps, with its pressure corrected to DFT's, to 45% of their starting temperature, and then to 300 K in a few ps. VASP, in r²SCAN+rVV10 without spin, then relaxed each glass's atoms and volume at 0 K. Springs kept the hot anions from pairing. So fast a quench leaves more disorder than a real glass has, and the composition may really crystallise or unmix.", "cell": "Number 3 of 6. One cell's values scatter about the glass's.", "atoms_in_the_cell": {"Hf": 21, "O": 60, "Sr": 18}, "structure": {"method": "A learned potential's quench, last relaxed in r²SCAN+rVV10 by our DFT code.", "cubic_cell_side_angstrom": 11.569, "positions_angstrom": {"Hf": [[9.77, 5.19, 7.04], [1.84, 3.46, 0.82], [6.74, 1.18, 2.49], [6.44, 4.34, 8.9], [0.61, 3.05, 6.94], [3.48, 0.24, 0.94], [6.04, 9.8, 10.87], [8.83, 10.73, 8.51], [9.17, 8.83, 6.26], [6.29, 6.88, 0.58], [5.26, 9.09, 2.58], [0.41, 7.81, 4.37], [8.48, 4.26, 0.65], [8.01, 0.99, 10.76], [1.19, 10.11, 2.33], [3.19, 9.17, 5.01], [5.64, 1.33, 8.71], [5.24, 2.93, 0.17], [2.66, 2.53, 9.21], [0.47, 5.86, 10.3], [3.55, 10.55, 7.86]], "O": [[2.06, 6.69, 9.28], [6.61, 7.83, 10.3], [0.29, 4.93, 6.26], [6.2, 2.9, 7.54], [9.91, 9.04, 8.49], [6.76, 8.88, 1.05], [2.57, 3.49, 7.42], [9.04, 4.36, 5.38], [0.46, 2.11, 0.28], [1.67, 3.37, 2.78], [10.09, 5.09, 11.07], [1.19, 9.79, 4.37], [6.3, 10.83, 2.94], [1.9, 10.56, 0.42], [7.88, 10.39, 10.41], [6.91, 2.69, 10.21], [4.6, 9.58, 9.42], [2.96, 11.0, 5.9], [0.72, 8.13, 2.36], [8.77, 6.91, 6.51], [6.87, 3.06, 1.43], [5.7, 7.06, 2.61], [3.86, 4.2, 0.86], [9.81, 0.48, 9.83], [8.47, 8.95, 4.43], [7.58, 0.78, 8.57], [4.59, 10.17, 0.76], [7.38, 1.44, 4.28], [7.55, 9.48, 7.35], [6.29, 5.01, 11.09], [2.23, 7.18, 4.85], [8.15, 0.47, 1.25], [0.61, 1.95, 5.35], [5.15, 9.09, 4.66], [10.97, 10.84, 2.14], [10.94, 5.97, 8.6], [0.88, 1.74, 8.54], [3.27, 8.98, 2.85], [3.1, 1.89, 11.39], [10.26, 3.19, 7.55], [2.49, 0.18, 2.65], [1.67, 10.27, 8.58], [9.14, 2.49, 11.54], [3.51, 8.57, 6.96], [4.27, 7.25, 0.34], [5.83, 0.5, 10.75], [5.11, 5.68, 8.23], [11.52, 7.68, 10.84], [10.6, 6.51, 3.84], [8.23, 5.02, 8.45], [1.24, 5.45, 0.73], [9.58, 4.07, 2.22], [4.82, 1.55, 1.83], [9.52, 11.11, 6.62], [3.57, 0.79, 8.89], [8.18, 6.31, 1.2], [11.18, 8.62, 6.02], [5.33, 11.48, 7.31], [4.57, 3.23, 9.68], [1.61, 4.02, 10.17]], "Sr": [[10.68, 2.95, 9.9], [3.82, 5.53, 10.33], [2.83, 5.91, 7.0], [10.38, 1.62, 1.85], [0.5, 8.22, 8.21], [2.68, 8.67, 10.79], [8.3, 2.2, 6.39], [0.39, 11.17, 6.27], [3.09, 6.41, 2.3], [5.8, 7.95, 7.9], [10.71, 6.57, 1.43], [9.02, 7.15, 9.81], [8.14, 6.25, 4.04], [6.69, 10.81, 5.4], [0.5, 11.54, 10.33], [8.7, 9.87, 2.18], [11.16, 4.16, 4.02], [2.8, 1.77, 4.27]]}}, "density": {"method": "The volume that VASP's r²SCAN+rVV10 gave after the learned potential's quench.", "known_error": "It was 4% from the measured density (root mean square) in 45 oxide glasses and dense films.", "g_per_cm3": 6.74}, "thermal_conductivity": {"method": "Calculated by the harmonic theory of Allen and Feldman, in r²SCAN+rVV10 without spin, by our plane-wave PAW DFT code. That relaxed the cell's atoms again at its volume, to 0.003 eV/Å, and found its force constants by perturbation theory, at 500 eV and Γ. They were interpolated to 4×4×4 wavevectors, with the long-ranged forces of the Born charges. A mode's diffusivity sums its couplings to the others by the heat flux, and we gave that sum's delta function a Gaussian's standard deviation of 0.93 meV, which is four spacings of the lower half of the modes. The modes have Bose–Einstein statistics, and the structure is frozen at every temperature. Anharmonicity, the long free paths of sound waves, any electrons' heat and a film's interfaces are left out.", "known_error": "It usually reads low, and it failed its check on films. For about 55 bulk oxide glasses at room temperature, it gave a median 0.8 of the measured value, and 0.65 to 1.1 for eight in ten. About a quarter of those were measured as diffusivities, which we multiplied by our own heat capacities. For 19 oxide and nitride films the median was 0.8 too, but that range was 0.5 to 1.6, and it predicted the changes between one laboratory's films no better than assuming none. In–Zn and In–Ga–Zn oxides read 0.45 to 0.75, and no oxide of Hf or Zr could be checked. Other temperatures are nearly unchecked, and the cold values can be much lower still, as Si₃N₄'s was at 100 K.", "at_300_k_w_per_m_k": 0.645, "along_x_y_and_z_at_300_k_w_per_m_k": [0.647, 0.674, 0.615], "by_temperature_w_per_m_k": {"100 K": 0.361, "150 K": 0.472, "200 K": 0.552, "250 K": 0.607, "300 K": 0.645, "400 K": 0.692, "500 K": 0.717, "600 K": 0.732}}, "dielectric_response": {"method": "Perturbation theory in r²SCAN+rVV10 by our DFT code, on a shifted 2×2×2 mesh, with the ions' part from the harmonic modes at Γ. One soft mode can dominate that part in a cell.", "known_error": "These weren't themselves checked against measurements. In 356 oxide cells both constants were a median 2% above those of a method in VASP, whose static constant erred by about 25% against measured oxides. That one was 1.6 to 1.8 times too high for five of nine films with much La or Zr, and only 0.4 to 0.6 of the four highest measured constants, those of Nb₂O₅, SrTa₂O₆, LaLuO₃ and a bismuth borate.", "electronic_dielectric_constant": 3.55, "static_dielectric_constant": 14.8, "mean_born_charges_e": {"Hf": 4.47, "O": -2.31, "Sr": 2.5}}, "run_times": ["r²SCAN+rVV10 relaxation, perturbation theory with a field and Allen–Feldman sums in our DFT code (99 atoms): 803 s on 16 vCPUs (AMD EPYC)."]}